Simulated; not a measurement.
{"formula": "Ni9RhPt2", "space_group": "P4/mmm", "property": "Bader charges", "method": {"name": "r²SCAN, with Bader's analysis of the density", "program": "our DFT code", "known_error": "In our tests on over 100 crystals, our DFT code's and VASP's mean charges of an element differed by 0.01 e in the median, and by about 0.3 e at most, in perchlorates, where our DFT code's match a calculation with all the electrons."}, "notes": ["Sites are numbered by element in the order of the structure's list, and are given only where an element's atoms differ by 0.05 e or more.", "A Bader charge is not an oxidation state: in a salt it's usually smaller, and in an alloy it also counts how the atoms share the space.", "Our own script averages the atoms' charges, and gives any maximum of the density on a bond between two like atoms of a non-metal or metalloid to those atoms.", "Electrons between the atoms, as in an electride, count as an atom's unless the density has a maximum there.", "The values leave out spin–orbit coupling.", "The remaining notes are on the crystal's structure and ground state.", "The magnetic orders were compared without spin–orbit coupling, which is strong on Rh, and can change which is lowest.", "r²SCAN can give a metal moments that are too large, or that the real one lacks, and can choose the wrong order."], "structure": {"cell": {"a": 3.613, "c": 10.827}, "sites": [["Ni", "1a", 0, 0, 0], ["Ni", "2e", 0, 0.5, 0.5], ["Ni", "2g", 0, 0, 0.3301], ["Ni", "4i", 0, 0.5, 0.1637], ["Rh", "1c", 0.5, 0.5, 0], ["Pt", "2h", 0.5, 0.5, 0.3331]], "relaxed_in": "r²SCAN", "starting_structure": "a calculated one from the Alexandria database"}, "values": {"mean_charges_e": {"Ni": 0.19, "Rh": -0.32, "Pt": -0.7}, "charges_of_unlike_sites_e": {"Ni1": 0.11, "Ni2": 0.24, "Ni3": 0.23, "Ni4": 0.17}, "mean_basin_volumes_Å3": {"Ni": 10.4, "Rh": 14.5, "Pt": 16.7}}, "ground_state": {"method": "r²SCAN", "program": "our DFT code", "energy_above_hull_meV_per_atom": 4, "magnetic_order": "ferromagnetic"}, "run_times": {"this_property": ["Our DFT code, r²SCAN single point with Bader charges (12 atoms, 588 k-points, spin-polarised): 26 s on 16 vCPUs (AMD EPYC)."]}}